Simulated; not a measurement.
{"material": "amorphous SiO₂/largely crystalline HfO₂ with an oxide layer of 75% Ta and 25% Lu", "family": "dipole layers between amorphous silica and largely crystalline hafnia", "design": {"dopant": "Lu", "codopant": "Ta", "share": 75}, "added_cations_1e14_per_cm2": {"Lu": 1.81, "Ta": 5.44}, "method": "Learned potentials made this structure. NEP89 quenched the two films, and PET-MAD relaxed them, and then, with every mass set to 25 u, melted the middle of the stack at 5000 K, held it at 3200 K for 4.5 ps, cooled it to 1400 K in 9 ps and then to 100 K, and relaxed it. r²SCAN at 500 eV (PAW, Γ point, dipole correction) then relaxed it for up to 12 steps, towards 0.12 eV/Å. Atoms tagged 0 stayed where the potentials put them, and those tagged 2 moved as one body. The undoped stacks' and crystalline oxides' values were calculated beforehand in the DFT code, with the same PAW files. A threshold shift is the vacuum step of a blank, which is the same stack with a layer of HfO₂, less this stack's.", "check_against_measurements": "This method missed its check: for six elements, differences between mean shifts were 0.32 V off, where 0.25 was allowed and predicting no change gives 0.44. That supports a large change's direction, and not its size. The other quantities are unchecked. No measured shift was compared for Lu.", "limits": "There is no silicon channel, gate metal or fixed charge, and the layer was put at the interface by hand. The potentials have no explicit long-range electrostatics. PET-MAD's energies favour large dipoles more than r²SCAN's do, so it probably exaggerates differences between layers. The slab's free faces can set its gap. The melt's height is fixed by an assumed volume for each oxide, which the added thickness mostly repeats.", "note": "This is one small glass. Its step scatters from glass to glass by 0.6 to 1.2 V, depending on the layer, so only the mean of many is a prediction. A state's shares are as the DFT code divides it among the atoms, and another division would give other shares.", "zero_of_the_shifts": "The blank only adds HfO₂ to HfO₂, which should shift nothing, yet its vacuum step lies 0.26 ± 0.05 V from that of the stack with no layer, for an unknown cause. So the zero of these shifts is unsure by about that much, and those from the blank were mostly more negative than the measured ones.", "threshold_shift_of_all_cells_V": {"mean": 0.035, "standard_error": 0.078, "cells": 127, "mean_from_the_stack_with_no_layer": 0.296}, "r2SCAN": {"vacuum_step_hafnia_less_silica_eV": -1.681, "slab_gap_eV": 4.273, "highest_filled_state_shares": {"Si": 0.01, "O": 0.95, "Hf": 0.02, "Lu": 0.01, "Ta": 0.01}, "lowest_empty_state_shares": {"Si": 0.01, "O": 0.38, "Hf": 0.09, "Lu": 0.02, "Ta": 0.51}, "threshold_shift_V": 0.137, "largest_force_left_eV_per_angstrom": 0.073, "dopants": {"Lu": {"effective_coordination_number": 4.7, "oxygen_bond_angstrom": 2.17, "share_of_its_oxygens_on_Si": 0.1, "share_of_its_oxygens_on_Hf": 0.5}, "Ta": {"effective_coordination_number": 4.89, "oxygen_bond_angstrom": 1.926, "share_of_its_oxygens_on_Si": 0.38, "share_of_its_oxygens_on_Hf": 0.38}}, "Si_O_Si_bridges": 40, "oxygens_on_one_Si": 16, "O_O_bonds": 0}, "structure_from_the_learned_potentials": {"cell_angstrom": [10.5, 10.5, 30.0], "elements": "Si O Si Si Si O O O O Si O O Si O O O O O Si O O Si O O Si Si O Si O Si O O O O Si O O Si O Si O O O Si Si O Si Si Si O Si O O O Si O O O O O O O O Si O O O O O Si O O Hf O Hf O O O O O O Hf O O O Hf Hf O Hf O O Hf Hf Hf O O Hf O Hf O O Hf Hf Hf O Hf O O O Hf O O Hf Hf Hf O O O O O O Hf O O Hf O O O O O O O O O O Hf O O Hf Hf O O O O O Lu O O O O O O Ta O O O O O Lu O O O O Ta Ta Ta O O Ta Ta", "tags": "00001001110001000001110011011001110110111000011011000011100110111100100022121212221221212222211121112112212222112212212112211122222111111211111111111111111111111111111111", "positions_angstrom": [[8.664, 9.329, 6.461], [10.185, 8.838, 6.4], [7.684, 6.596, 6.314], [7.259, 2.282, 8.74], [7.728, 9.344, 15.817], [2.057, 10.131, 6.382], [5.978, 1.662, 7.946], [3.298, 3.047, 15.294], [5.334, 8.764, 12.564], [2.652, 2.295, 9.36], [9.453, 3.037, 5.467], [3.985, 9.291, 7.857], [4.941, 5.082, 6.487], [0.422, 7.606, 10.529], [10.035, 4.465, 7.716], [1.264, 8.725, 8.446], [8.048, 9.364, 7.981], [1.68, 3.224, 8.514], [7.469, 8.053, 8.781], [8.936, 10.402, 15.635], [3.239, 7.747, 9.837], [9.099, 6.619, 13.329], [6.226, 5.941, 5.971], [8.746, 0.332, 5.851], [5.11, 4.294, 9.43], [3.981, 5.066, 12.135], [8.416, 2.32, 7.625], [8.534, 0.593, 11.136], [4.038, 3.088, 9.623], [5.539, 1.998, 6.401], [4.389, 0.881, 6.13], [10.046, 5.72, 12.367], [9.25, 8.064, 12.571], [7.921, 1.447, 9.933], [3.386, 0.126, 7.172], [1.789, 1.826, 10.64], [0.544, 4.701, 10.244], [2.026, 5.938, 6.335], [9.66, 1.423, 11.965], [5.623, 10.091, 11.702], [6.632, 3.666, 9.358], [6.88, 1.986, 5.478], [7.811, 8.13, 5.713], [4.512, 8.522, 9.159], [0.859, 4.606, 8.63], [9.656, 9.908, 10.727], [0.792, 4.811, 11.877], [1.22, 8.806, 6.824], [10.498, 3.367, 14.506], [4.815, 5.214, 10.724], [9.922, 4.499, 6.088], [8.8, 5.603, 5.692], [1.813, 5.718, 7.936], [5.887, 7.891, 8.64], [9.516, 8.281, 11.013], [0.661, 3.606, 13.004], [7.242, 10.383, 11.784], [4.932, 5.23, 8.091], [3.539, 5.602, 5.869], [1.847, 9.703, 10.908], [9.702, 6.634, 14.821], [0.9, 5.006, 5.571], [5.061, 9.69, 10.225], [1.727, 8.407, 9.938], [8.141, 7.896, 10.232], [4.662, 6.144, 13.094], [4.967, 3.49, 6.177], [1.839, 7.519, 6.082], [4.225, 3.571, 12.756], [8.409, 1.913, 6.054], [7.998, 6.759, 7.929], [3.024, 1.074, 8.415], [6.191, 5.242, 23.007], [7.303, 3.492, 22.716], [4.401, 0.147, 20.423], [10.024, 10.489, 22.519], [0.319, 10.338, 18.668], [7.634, 1.743, 24.53], [8.826, 1.971, 20.33], [4.825, 1.739, 24.482], [10.023, 3.485, 22.515], [3.527, 10.489, 24.105], [8.364, 5.344, 17.345], [2.055, 10.488, 22.713], [7.304, 10.494, 22.717], [1.88, 9.327, 18.076], [0.939, 1.739, 22.996], [5.991, 5.357, 20.838], [0.941, 8.739, 22.998], [2.383, 8.74, 24.528], [2.382, 1.742, 24.522], [8.779, 3.489, 24.103], [0.941, 5.238, 22.997], [10.279, 3.373, 20.327], [8.838, 4.82, 20.171], [5.648, 6.768, 18.647], [6.192, 8.743, 23.005], [1.723, 0.464, 16.689], [9.678, 6.909, 16.749], [0.324, 6.591, 18.542], [4.775, 10.492, 22.522], [4.601, 6.986, 20.331], [1.728, 2.583, 16.669], [8.778, 10.491, 24.105], [7.636, 5.24, 24.533], [0.341, 10.244, 15.347], [10.077, 1.74, 24.475], [4.825, 5.241, 24.481], [2.053, 6.989, 22.715], [6.189, 1.742, 23.006], [3.451, 5.098, 20.289], [5.712, 4.979, 16.179], [3.528, 6.988, 24.107], [3.525, 3.489, 24.106], [9.995, 0.068, 20.372], [10.022, 6.988, 22.515], [4.825, 8.739, 24.478], [0.257, 8.659, 20.837], [2.382, 5.239, 24.527], [3.159, 4.889, 17.348], [6.15, 1.847, 20.829], [8.781, 6.99, 24.106], [7.635, 8.746, 24.532], [0.733, 1.673, 20.924], [1.965, 5.374, 18.947], [3.532, 1.954, 20.49], [4.774, 6.99, 22.522], [10.077, 5.237, 24.472], [4.774, 3.489, 22.523], [2.054, 3.491, 22.71], [10.077, 8.734, 24.474], [2.984, 7.228, 18.832], [8.15, 10.184, 19.549], [5.411, 8.755, 20.83], [3.812, 9.286, 17.171], [7.302, 5.58, 19.091], [0.809, 5.233, 20.8], [7.303, 6.993, 22.722], [4.692, 3.475, 20.428], [9.903, 6.849, 20.394], [4.229, 0.564, 14.984], [8.192, 7.246, 19.607], [5.087, 7.597, 15.295], [5.524, 0.542, 18.725], [2.85, 9.753, 19.77], [7.67, 3.616, 16.19], [5.611, 3.746, 18.602], [8.246, 8.183, 16.833], [4.916, 0.898, 12.365], [2.26, 1.378, 13.073], [1.001, 3.51, 18.581], [0.678, 8.479, 16.5], [3.874, 1.915, 13.638], [2.357, 5.307, 11.982], [7.512, 6.251, 13.366], [6.452, 10.092, 16.482], [7.311, 8.7, 14.415], [3.63, 1.944, 17.535], [4.351, 6.861, 17.034], [8.91, 3.508, 14.573], [0.65, 9.976, 13.416], [0.726, 4.151, 15.759], [7.956, 2.219, 17.803], [7.325, 1.296, 19.258], [5.976, 7.429, 13.725], [4.656, 3.585, 16.813], [0.475, 1.856, 15.086], [5.848, 2.296, 16.122], [4.77, 0.361, 16.778], [0.938, 0.572, 11.88]]}, "structure_after_r2SCAN": {"cell_angstrom": [10.5, 10.5, 30.0], "elements": "Si O Si Si Si O O O O Si O O Si O O O O O Si O O Si O O Si Si O Si O Si O O O O Si O O Si O Si O O O Si Si O Si Si Si O Si O O O Si O O O O O O O O Si O O O O O Si O O Hf O Hf O O O O O O Hf O O O Hf Hf O Hf O O Hf Hf Hf O O Hf O Hf O O Hf Hf Hf O Hf O O O Hf O O Hf Hf Hf O O O O O O Hf O O Hf O O O O O O O O O O Hf O O Hf Hf O O O O O Lu O O O O O O Ta O O O O O Lu O O O O Ta Ta Ta O O Ta Ta", "tags": "00001001110001000001110011011001110110111000011011000011100110111100100022121212221221212222211121112112212222112212212112211122222111111211111111111111111111111111111111", "positions_angstrom": [[8.664, 9.329, 6.461], [10.185, 8.838, 6.4], [7.684, 6.596, 6.314], [7.259, 2.282, 8.74], [7.84, 9.414, 15.705], [2.057, 10.131, 6.382], [5.978, 1.662, 7.946], [3.41, 3.065, 15.193], [5.407, 8.751, 12.498], [2.677, 2.312, 9.346], [9.453, 3.037, 5.467], [3.985, 9.291, 7.857], [4.941, 5.082, 6.487], [0.448, 7.601, 10.519], [10.035, 4.465, 7.716], [1.264, 8.725, 8.446], [8.048, 9.364, 7.981], [1.68, 3.224, 8.514], [7.469, 8.053, 8.781], [9.068, 10.438, 15.493], [3.253, 7.732, 9.834], [9.165, 6.623, 13.306], [6.226, 5.941, 5.971], [8.746, 0.332, 5.851], [5.134, 4.31, 9.424], [4.037, 5.105, 12.099], [8.416, 2.32, 7.625], [8.581, 0.6, 11.113], [4.051, 3.116, 9.616], [5.539, 1.998, 6.401], [4.389, 0.881, 6.13], [10.121, 5.709, 12.376], [9.298, 8.062, 12.538], [7.948, 1.46, 9.928], [3.386, 0.126, 7.172], [1.833, 1.849, 10.638], [0.569, 4.722, 10.233], [2.026, 5.938, 6.335], [9.701, 1.417, 11.96], [5.682, 10.088, 11.648], [6.647, 3.67, 9.352], [6.88, 1.986, 5.478], [7.811, 8.13, 5.713], [4.512, 8.522, 9.159], [0.859, 4.606, 8.63], [9.707, 9.919, 10.689], [0.873, 4.838, 11.846], [1.22, 8.806, 6.824], [10.652, 3.403, 14.441], [4.876, 5.262, 10.7], [9.922, 4.499, 6.088], [8.8, 5.603, 5.692], [1.813, 5.718, 7.936], [5.887, 7.891, 8.64], [9.546, 8.293, 10.983], [0.806, 3.598, 12.935], [7.302, 10.351, 11.735], [4.932, 5.23, 8.091], [3.539, 5.602, 5.869], [1.892, 9.711, 10.868], [9.79, 6.68, 14.786], [0.9, 5.006, 5.571], [5.079, 9.707, 10.19], [1.748, 8.4, 9.927], [8.16, 7.905, 10.224], [4.724, 6.144, 13.099], [4.967, 3.49, 6.177], [1.839, 7.519, 6.082], [4.261, 3.591, 12.662], [8.409, 1.913, 6.054], [7.998, 6.759, 7.929], [3.024, 1.074, 8.415], [6.28, 5.275, 22.862], [7.392, 3.525, 22.571], [4.545, 0.166, 20.284], [10.113, 10.523, 22.374], [0.488, 10.427, 18.56], [7.722, 1.776, 24.385], [8.907, 2.027, 20.178], [4.913, 1.773, 24.337], [10.112, 3.518, 22.37], [3.616, 10.522, 23.96], [8.459, 5.418, 17.232], [2.144, 10.522, 22.568], [7.393, 10.527, 22.572], [2.012, 9.347, 17.978], [1.028, 1.772, 22.851], [6.09, 5.398, 20.699], [1.03, 8.772, 22.853], [2.472, 8.774, 24.383], [2.471, 1.775, 24.377], [8.868, 3.523, 23.958], [1.03, 5.271, 22.852], [10.366, 3.409, 20.2], [8.936, 4.882, 20.055], [5.745, 6.808, 18.528], [6.281, 8.777, 22.86], [1.916, 0.491, 16.602], [9.758, 7.005, 16.692], [0.436, 6.623, 18.425], [4.864, 10.525, 22.377], [4.687, 7.032, 20.19], [1.866, 2.624, 16.608], [8.867, 10.525, 23.96], [7.724, 5.274, 24.388], [0.48, 10.299, 15.283], [10.166, 1.774, 24.33], [4.914, 5.274, 24.336], [2.142, 7.022, 22.57], [6.278, 1.776, 22.861], [3.565, 5.121, 20.147], [5.784, 5.106, 16.11], [3.616, 7.022, 23.962], [3.614, 3.522, 23.96], [10.084, 0.112, 20.222], [10.111, 7.022, 22.37], [4.914, 8.772, 24.333], [0.36, 8.7, 20.684], [2.471, 5.272, 24.382], [3.249, 4.832, 17.245], [6.267, 1.879, 20.682], [8.87, 7.023, 23.961], [7.724, 8.779, 24.387], [0.816, 1.716, 20.785], [2.067, 5.388, 18.827], [3.66, 1.966, 20.335], [4.863, 7.023, 22.377], [10.166, 5.271, 24.327], [4.863, 3.523, 22.378], [2.143, 3.524, 22.565], [10.166, 8.768, 24.329], [3.072, 7.232, 18.678], [8.279, 10.256, 19.319], [5.558, 8.776, 20.704], [3.936, 9.279, 17.072], [7.406, 5.643, 18.978], [0.918, 5.264, 20.666], [7.392, 7.026, 22.577], [4.805, 3.495, 20.278], [10.007, 6.882, 20.261], [4.328, 0.562, 14.876], [8.312, 7.305, 19.461], [5.143, 7.724, 15.223], [5.653, 0.554, 18.587], [3.017, 9.71, 19.673], [7.784, 3.729, 16.041], [5.752, 3.744, 18.459], [8.336, 8.283, 16.761], [5.002, 0.92, 12.271], [2.346, 1.356, 13.037], [1.099, 3.529, 18.468], [0.777, 8.538, 16.43], [3.965, 1.93, 13.545], [2.424, 5.375, 11.927], [7.584, 6.235, 13.365], [6.579, 10.211, 16.334], [7.405, 8.71, 14.336], [3.814, 1.972, 17.413], [4.446, 6.823, 16.902], [9.071, 3.581, 14.468], [0.751, 9.968, 13.369], [0.899, 4.192, 15.669], [8.088, 2.304, 17.627], [7.434, 1.367, 19.069], [6.052, 7.449, 13.684], [4.792, 3.603, 16.65], [0.59, 1.897, 15.05], [5.995, 2.413, 15.856], [4.851, 0.35, 16.658], [0.988, 0.575, 11.84]]}, "run_times": ["melt and quench of 2 cells with the learned potential PET-MAD, 64 runs (170 atoms): 3,289 to 6,056 s each on 4 vCPUs (AMD EPYC, Intel Xeon).", "r²SCAN relaxation, 127 runs (170 atoms): 133 to 1,243 s each on 16 vCPUs (AMD EPYC, Intel Xeon).", "HSE06 single point, 4 runs (170 atoms): 658 to 1,104 s each on 16 vCPUs (AMD EPYC, Intel Xeon)."]}